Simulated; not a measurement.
{"series": "On the (111) face of a fluorite difluoride, a metal atom takes 2 Br in exchange for the surface's halide", "what_changes": "the compound", "about": "These values are gathered from the members' own records, and the series may have further members that aren't given here. A pair of members is compared in the methods that have both. The methods disagree on it if two put it in opposite orders, each by more than any stated margin, and it's otherwise too close to tell if one is within that margin. Signs are counted likewise. A percentage is null where the mean size is within the margin. Agreement between methods doesn't show that they're right.", "quantities": [{"quantity": "the energy to take up the last ligand from its acid, in eV", "methods_and_checks": ["A model of a step in thermal atomic layer etching. Materials and reagents are varied systematically, so this pair needn't be a known or workable etch. Each value is the energy of its equation's right side less the left, so a large positive one is a very unfavourable step. What isn't in square brackets is a gas. Each gas is the one written molecule, though some would condense or form dimers, as those of Al and Ga do strongly. Plane-wave PAW DFT, with no zero-point terms. Learned potentials proposed the structures, r²SCAN+rVV10 converged them, and any other method is a single point on those. RPBE has no dispersion term, so can put a state that dispersion binds, as it does a large adsorbed molecule, far too high. This sort missed our check against the temperatures at which chlorosilanes and TiCl₄ begin to etch fluoride powders, which tests only an order. Over 17 cases, the energy of an atom's whole removal from one flat face in r²SCAN+rVV10 put 28 of 38 like pairs (74%) in the measured order, where the mark was 75% and chance gives 50%. Those cases rest on seven slabs, and no other ligand or sort of surface was tested. With two or more ligands on the atom, one search alone can miss a far lower form. "], "members": [{"member": "CaF₂", "note": "[Ca with 1 Br] + HBr → [Ca with 2 Br] + HF.", "r²SCAN+rVV10": -0.13, "HSE06-D3(BJ)": -0.33, "rev-vdW-DF2": -0.03, "RPBE": 0.13, "ωB97M-V": -0.15}, {"member": "CdF₂", "note": "[Cd with 1 Br] + HBr → [Cd with 2 Br] + HF.", "r²SCAN+rVV10": -0.95, "HSE06-D3(BJ)": -1.15, "rev-vdW-DF2": -0.91, "RPBE": -0.65, "ωB97M-V": -0.94}, {"member": "PbF₂", "note": "No reliable value was found."}, {"member": "SrF₂", "note": "[Sr with 1 Br] + HBr → [Sr with 2 Br] + HF.", "r²SCAN+rVV10": -0.16, "HSE06-D3(BJ)": -0.36, "rev-vdW-DF2": -0.06, "RPBE": 0.07, "ωB97M-V": -0.2}], "agreement": {"margin": 0.03, "all methods but RPBE": {"on_each_member's_sign": {"agree": 2, "disagree": 0, "too_close_to_tell": 1}, "on_each_pair's_order": {"agree": 2, "disagree": 0, "too_close_to_tell": 1}}, "all methods": {"on_each_member's_sign": {"agree": 1, "disagree": 2}, "on_each_pair's_order": {"agree": 2, "disagree": 0, "too_close_to_tell": 1}}, "HSE06-D3(BJ) against r²SCAN+rVV10": {"on_each_member's_sign": {"agree": 3, "disagree": 0}, "on_each_pair's_order": {"agree": 2, "disagree": 0, "too_close_to_tell": 1}, "mean_difference": -0.2, "mean_absolute_difference_as_percent_of_the_mean_size": 48.4, "mean_absolute_difference_in_changes_between_members_as_percent_of_their_mean_size": 0.0}, "rev-vdW-DF2 against r²SCAN+rVV10": {"on_each_member's_sign": {"agree": 2, "disagree": 0, "too_close_to_tell": 1}, "on_each_pair's_order": {"agree": 2, "disagree": 0, "too_close_to_tell": 1}, "mean_difference": 0.08, "mean_absolute_difference_as_percent_of_the_mean_size": 19.4, "mean_absolute_difference_in_changes_between_members_as_percent_of_their_mean_size": 7.3}, "ωB97M-V against r²SCAN+rVV10": {"on_each_member's_sign": {"agree": 3, "disagree": 0}, "on_each_pair's_order": {"agree": 2, "disagree": 0, "too_close_to_tell": 1}, "mean_difference": -0.0167, "mean_absolute_difference_as_percent_of_the_mean_size": 5.6, "mean_absolute_difference_in_changes_between_members_as_percent_of_their_mean_size": 6.1}, "RPBE against r²SCAN+rVV10": {"on_each_member's_sign": {"agree": 1, "disagree": 2}, "on_each_pair's_order": {"agree": 2, "disagree": 0, "too_close_to_tell": 1}, "mean_difference": 0.263, "mean_absolute_difference_as_percent_of_the_mean_size": 63.7, "mean_absolute_difference_in_changes_between_members_as_percent_of_their_mean_size": 8.5}}}, {"quantity": "the energy for the atom to leave with its ligands, in eV", "methods_and_checks": ["A model of a step in thermal atomic layer etching. Materials and reagents are varied systematically, so this pair needn't be a known or workable etch. Each value is the energy of its equation's right side less the left, so a large positive one is a very unfavourable step. What isn't in square brackets is a gas. Each gas is the one written molecule, though some would condense or form dimers, as those of Al and Ga do strongly. Plane-wave PAW DFT, with no zero-point terms. Learned potentials proposed the structures, r²SCAN+rVV10 converged them, and any other method is a single point on those. RPBE has no dispersion term, so can put a state that dispersion binds, as it does a large adsorbed molecule, far too high. This sort missed our check against the temperatures at which chlorosilanes and TiCl₄ begin to etch fluoride powders, which tests only an order. Over 17 cases, the energy of an atom's whole removal from one flat face in r²SCAN+rVV10 put 28 of 38 like pairs (74%) in the measured order, where the mark was 75% and chance gives 50%. Those cases rest on seven slabs, and no other ligand or sort of surface was tested. With two or more ligands on the atom, one search alone can miss a far lower form. "], "members": [{"member": "CaF₂", "note": "[Ca with 2 Br] → [vacancy] + CaBr₂.", "r²SCAN+rVV10": 6.28, "HSE06-D3(BJ)": 6.4, "rev-vdW-DF2": 5.68, "RPBE": 4.11, "ωB97M-V": 6.34}, {"member": "CdF₂", "note": "[Cd with 2 Br] → [vacancy] + CdBr₂.", "r²SCAN+rVV10": 4.6, "HSE06-D3(BJ)": 4.21, "rev-vdW-DF2": 3.65, "RPBE": 1.8, "ωB97M-V": 4.44}, {"member": "PbF₂", "note": "[Pb with 2 Br] → [vacancy] + PbBr₂. With 2 Br, 4 of the surface's own F have gone to new sites, and that state's energy includes this, on which the methods can differ much. With a first anionic ligand this site rebuilds locally, which in three cases gained only 0.1 to 0.2 eV in r²SCAN+rVV10. The other methods probably differ mostly over that, and not over the exchange. The vacancy rebuilds likewise. The whole face can rebuild to a lower form. Its own record lists a doubt.", "r²SCAN+rVV10": 2.95, "HSE06-D3(BJ)": 2.95, "rev-vdW-DF2": 2.56, "RPBE": 0.98, "ωB97M-V": 2.97}, {"member": "SrF₂", "note": "[Sr with 2 Br] → [vacancy] + SrBr₂.", "r²SCAN+rVV10": 6.45, "HSE06-D3(BJ)": 6.55, "rev-vdW-DF2": 5.91, "RPBE": 4.41, "ωB97M-V": 6.53}], "agreement": {"margin": 0.03, "all methods but RPBE": {"on_each_member's_sign": {"agree": 4, "disagree": 0}, "on_each_pair's_order": {"agree": 6, "disagree": 0}}, "all methods": {"on_each_member's_sign": {"agree": 4, "disagree": 0}, "on_each_pair's_order": {"agree": 6, "disagree": 0}}, "HSE06-D3(BJ) against r²SCAN+rVV10": {"on_each_member's_sign": {"agree": 4, "disagree": 0}, "on_each_pair's_order": {"agree": 6, "disagree": 0}, "mean_difference": -0.0425, "mean_absolute_difference_as_percent_of_the_mean_size": 3.0, "mean_absolute_difference_in_changes_between_members_as_percent_of_their_mean_size": 13.4}, "rev-vdW-DF2 against r²SCAN+rVV10": {"on_each_member's_sign": {"agree": 4, "disagree": 0}, "on_each_pair's_order": {"agree": 6, "disagree": 0}, "mean_difference": -0.62, "mean_absolute_difference_as_percent_of_the_mean_size": 12.2, "mean_absolute_difference_in_changes_between_members_as_percent_of_their_mean_size": 14.3}, "ωB97M-V against r²SCAN+rVV10": {"on_each_member's_sign": {"agree": 4, "disagree": 0}, "on_each_pair's_order": {"agree": 6, "disagree": 0}, "mean_difference": 0.0, "mean_absolute_difference_as_percent_of_the_mean_size": 1.6, "mean_absolute_difference_in_changes_between_members_as_percent_of_their_mean_size": 6.2}, "RPBE against r²SCAN+rVV10": {"on_each_member's_sign": {"agree": 4, "disagree": 0}, "on_each_pair's_order": {"agree": 6, "disagree": 0}, "mean_difference": -2.25, "mean_absolute_difference_as_percent_of_the_mean_size": 44.3, "mean_absolute_difference_in_changes_between_members_as_percent_of_their_mean_size": 21.5}}}, {"quantity": "the energy of the whole removal from this site, in eV", "methods_and_checks": ["A model of a step in thermal atomic layer etching. Materials and reagents are varied systematically, so this pair needn't be a known or workable etch. Each value is the energy of its equation's right side less the left, so a large positive one is a very unfavourable step. What isn't in square brackets is a gas. Each gas is the one written molecule, though some would condense or form dimers, as those of Al and Ga do strongly. Plane-wave PAW DFT, with no zero-point terms. Learned potentials proposed the structures, r²SCAN+rVV10 converged them, and any other method is a single point on those. RPBE has no dispersion term, so can put a state that dispersion binds, as it does a large adsorbed molecule, far too high. This sort missed our check against the temperatures at which chlorosilanes and TiCl₄ begin to etch fluoride powders, which tests only an order. Over 17 cases, the energy of an atom's whole removal from one flat face in r²SCAN+rVV10 put 28 of 38 like pairs (74%) in the measured order, where the mark was 75% and chance gives 50%. Those cases rest on seven slabs, and no other ligand or sort of surface was tested. With two or more ligands on the atom, one search alone can miss a far lower form. "], "members": [{"member": "CaF₂", "note": "[surface] + 2 HBr → [vacancy] + CaBr₂ + 2 HF.", "r²SCAN+rVV10": 5.89, "HSE06-D3(BJ)": 5.62, "rev-vdW-DF2": 5.5, "RPBE": 4.23, "ωB97M-V": 5.91}, {"member": "CdF₂", "note": "[surface] + 2 HBr → [vacancy] + CdBr₂ + 2 HF.", "r²SCAN+rVV10": 2.63, "HSE06-D3(BJ)": 1.84, "rev-vdW-DF2": 1.76, "RPBE": 0.42, "ωB97M-V": 2.49}, {"member": "PbF₂", "note": "[surface] + 2 HBr → [vacancy] + PbBr₂ + 2 HF. With a first anionic ligand this site rebuilds locally, which in three cases gained only 0.1 to 0.2 eV in r²SCAN+rVV10. The other methods probably differ mostly over that, and not over the exchange. The vacancy rebuilds likewise. The whole face can rebuild to a lower form. Its own record lists a doubt.", "r²SCAN+rVV10": 1.62, "HSE06-D3(BJ)": 1.76, "rev-vdW-DF2": 2.17, "RPBE": 1.8, "ωB97M-V": 1.69}, {"member": "SrF₂", "note": "[surface] + 2 HBr → [vacancy] + SrBr₂ + 2 HF.", "r²SCAN+rVV10": 5.98, "HSE06-D3(BJ)": 5.69, "rev-vdW-DF2": 5.66, "RPBE": 4.41, "ωB97M-V": 5.99}], "agreement": {"margin": 0.03, "all methods but RPBE": {"on_each_member's_sign": {"agree": 4, "disagree": 0}, "on_each_pair's_order": {"agree": 5, "disagree": 1}}, "all methods": {"on_each_member's_sign": {"agree": 4, "disagree": 0}, "on_each_pair's_order": {"agree": 5, "disagree": 1}}, "HSE06-D3(BJ) against r²SCAN+rVV10": {"on_each_member's_sign": {"agree": 4, "disagree": 0}, "on_each_pair's_order": {"agree": 6, "disagree": 0}, "mean_difference": -0.302, "mean_absolute_difference_as_percent_of_the_mean_size": 9.2, "mean_absolute_difference_in_changes_between_members_as_percent_of_their_mean_size": 17.2}, "rev-vdW-DF2 against r²SCAN+rVV10": {"on_each_member's_sign": {"agree": 4, "disagree": 0}, "on_each_pair's_order": {"agree": 5, "disagree": 1}, "mean_difference": -0.258, "mean_absolute_difference_as_percent_of_the_mean_size": 13.2, "mean_absolute_difference_in_changes_between_members_as_percent_of_their_mean_size": 26.5}, "ωB97M-V against r²SCAN+rVV10": {"on_each_member's_sign": {"agree": 4, "disagree": 0}, "on_each_pair's_order": {"agree": 6, "disagree": 0}, "mean_difference": -0.01, "mean_absolute_difference_as_percent_of_the_mean_size": 1.5, "mean_absolute_difference_in_changes_between_members_as_percent_of_their_mean_size": 3.9}, "RPBE against r²SCAN+rVV10": {"on_each_member's_sign": {"agree": 4, "disagree": 0}, "on_each_pair's_order": {"agree": 5, "disagree": 1}, "mean_difference": -1.31, "mean_absolute_difference_as_percent_of_the_mean_size": 34.9, "mean_absolute_difference_in_changes_between_members_as_percent_of_their_mean_size": 44.4}}}, {"quantity": "the energy of the whole removal from the bulk crystal, in eV", "methods_and_checks": ["A model of a step in thermal atomic layer etching. Materials and reagents are varied systematically, so this pair needn't be a known or workable etch. Each value is the energy of its equation's right side less the left, so a large positive one is a very unfavourable step. What isn't in square brackets is a gas. Each gas is the one written molecule, though some would condense or form dimers, as those of Al and Ga do strongly. Plane-wave PAW DFT, with no zero-point terms. Learned potentials proposed the structures, r²SCAN+rVV10 converged them, and any other method is a single point on those. RPBE has no dispersion term, so can put a state that dispersion binds, as it does a large adsorbed molecule, far too high. This sort missed our check against the temperatures at which chlorosilanes and TiCl₄ begin to etch fluoride powders, which tests only an order. Over 17 cases, the energy of an atom's whole removal from one flat face in r²SCAN+rVV10 put 28 of 38 like pairs (74%) in the measured order, where the mark was 75% and chance gives 50%. Those cases rest on seven slabs, and no other ligand or sort of surface was tested. With two or more ligands on the atom, one search alone can miss a far lower form. "], "members": [{"member": "CaF₂", "note": "[Ca's share of the crystal] + 2 HBr → CaBr₂ + 2 HF.", "r²SCAN+rVV10": 3.96, "HSE06-D3(BJ)": 3.74, "rev-vdW-DF2": 3.71, "RPBE": 2.68, "ωB97M-V": 3.85}, {"member": "CdF₂", "note": "[Cd's share of the crystal] + 2 HBr → CdBr₂ + 2 HF.", "r²SCAN+rVV10": 1.15, "HSE06-D3(BJ)": 0.57, "rev-vdW-DF2": 0.51, "RPBE": -0.49, "ωB97M-V": 0.97}, {"member": "PbF₂", "note": "[Pb's share of the crystal] + 2 HBr → PbBr₂ + 2 HF. Its own record lists a doubt.", "r²SCAN+rVV10": 1.35, "HSE06-D3(BJ)": 1.01, "rev-vdW-DF2": 1.14, "RPBE": 0.27, "ωB97M-V": 1.31}, {"member": "SrF₂", "note": "[Sr's share of the crystal] + 2 HBr → SrBr₂ + 2 HF.", "r²SCAN+rVV10": 3.82, "HSE06-D3(BJ)": 3.62, "rev-vdW-DF2": 3.64, "RPBE": 2.65, "ωB97M-V": 3.75}], "agreement": {"margin": 0.03, "all methods but RPBE": {"on_each_member's_sign": {"agree": 4, "disagree": 0}, "on_each_pair's_order": {"agree": 6, "disagree": 0}}, "all methods": {"on_each_member's_sign": {"agree": 3, "disagree": 1}, "on_each_pair's_order": {"agree": 5, "disagree": 0, "too_close_to_tell": 1}}, "HSE06-D3(BJ) against r²SCAN+rVV10": {"on_each_member's_sign": {"agree": 4, "disagree": 0}, "on_each_pair's_order": {"agree": 6, "disagree": 0}, "mean_difference": -0.335, "mean_absolute_difference_as_percent_of_the_mean_size": 13.0, "mean_absolute_difference_in_changes_between_members_as_percent_of_their_mean_size": 11.6}, "rev-vdW-DF2 against r²SCAN+rVV10": {"on_each_member's_sign": {"agree": 4, "disagree": 0}, "on_each_pair's_order": {"agree": 6, "disagree": 0}, "mean_difference": -0.32, "mean_absolute_difference_as_percent_of_the_mean_size": 12.5, "mean_absolute_difference_in_changes_between_members_as_percent_of_their_mean_size": 13.0}, "ωB97M-V against r²SCAN+rVV10": {"on_each_member's_sign": {"agree": 4, "disagree": 0}, "on_each_pair's_order": {"agree": 6, "disagree": 0}, "mean_difference": -0.1, "mean_absolute_difference_as_percent_of_the_mean_size": 3.9, "mean_absolute_difference_in_changes_between_members_as_percent_of_their_mean_size": 4.2}, "RPBE against r²SCAN+rVV10": {"on_each_member's_sign": {"agree": 3, "disagree": 1}, "on_each_pair's_order": {"agree": 5, "disagree": 0, "too_close_to_tell": 1}, "mean_difference": -1.29, "mean_absolute_difference_as_percent_of_the_mean_size": 50.3, "mean_absolute_difference_in_changes_between_members_as_percent_of_their_mean_size": 16.4}}}, {"quantity": "the energy to take up the last ligand from another reagent, in eV", "methods_and_checks": ["A model of a step in thermal atomic layer etching. Materials and reagents are varied systematically, so this pair needn't be a known or workable etch. Each value is the energy of its equation's right side less the left, so a large positive one is a very unfavourable step. What isn't in square brackets is a gas. Each gas is the one written molecule, though some would condense or form dimers, as those of Al and Ga do strongly. Plane-wave PAW DFT, with no zero-point terms. Learned potentials proposed the structures, r²SCAN+rVV10 converged them, and any other method is a single point on those. RPBE has no dispersion term, so can put a state that dispersion binds, as it does a large adsorbed molecule, far too high. This sort missed our check against the temperatures at which chlorosilanes and TiCl₄ begin to etch fluoride powders, which tests only an order. Over 17 cases, the energy of an atom's whole removal from one flat face in r²SCAN+rVV10 put 28 of 38 like pairs (74%) in the measured order, where the mark was 75% and chance gives 50%. Those cases rest on seven slabs, and no other ligand or sort of surface was tested. With two or more ligands on the atom, one search alone can miss a far lower form. "], "members": [{"member": "CaF₂", "note": "[Ca with 1 Br] + SiBr₄ → [Ca with 2 Br] + SiFBr₃.", "r²SCAN+rVV10": -0.68, "HSE06-D3(BJ)": -0.73, "rev-vdW-DF2": -0.51, "RPBE": -0.33, "ωB97M-V": -0.69}, {"member": "CdF₂", "note": "[Cd with 1 Br] + SiBr₄ → [Cd with 2 Br] + SiFBr₃.", "r²SCAN+rVV10": -1.49, "HSE06-D3(BJ)": -1.55, "rev-vdW-DF2": -1.39, "RPBE": -1.11, "ωB97M-V": -1.48}, {"member": "PbF₂", "note": "No reliable value was found."}, {"member": "SrF₂", "note": "[Sr with 1 Br] + SiBr₄ → [Sr with 2 Br] + SiFBr₃.", "r²SCAN+rVV10": -0.71, "HSE06-D3(BJ)": -0.77, "rev-vdW-DF2": -0.54, "RPBE": -0.39, "ωB97M-V": -0.73}], "agreement": {"margin": 0.03, "all methods but RPBE": {"on_each_member's_sign": {"agree": 3, "disagree": 0}, "on_each_pair's_order": {"agree": 2, "disagree": 0, "too_close_to_tell": 1}}, "all methods": {"on_each_member's_sign": {"agree": 3, "disagree": 0}, "on_each_pair's_order": {"agree": 2, "disagree": 0, "too_close_to_tell": 1}}, "HSE06-D3(BJ) against r²SCAN+rVV10": {"on_each_member's_sign": {"agree": 3, "disagree": 0}, "on_each_pair's_order": {"agree": 2, "disagree": 0, "too_close_to_tell": 1}, "mean_difference": -0.0567, "mean_absolute_difference_as_percent_of_the_mean_size": 5.9, "mean_absolute_difference_in_changes_between_members_as_percent_of_their_mean_size": 1.2}, "rev-vdW-DF2 against r²SCAN+rVV10": {"on_each_member's_sign": {"agree": 3, "disagree": 0}, "on_each_pair's_order": {"agree": 2, "disagree": 0, "too_close_to_tell": 1}, "mean_difference": 0.147, "mean_absolute_difference_as_percent_of_the_mean_size": 15.3, "mean_absolute_difference_in_changes_between_members_as_percent_of_their_mean_size": 8.6}, "ωB97M-V against r²SCAN+rVV10": {"on_each_member's_sign": {"agree": 3, "disagree": 0}, "on_each_pair's_order": {"agree": 2, "disagree": 0, "too_close_to_tell": 1}, "mean_difference": -0.00667, "mean_absolute_difference_as_percent_of_the_mean_size": 1.4, "mean_absolute_difference_in_changes_between_members_as_percent_of_their_mean_size": 3.7}, "RPBE against r²SCAN+rVV10": {"on_each_member's_sign": {"agree": 3, "disagree": 0}, "on_each_pair's_order": {"agree": 2, "disagree": 0, "too_close_to_tell": 1}, "mean_difference": 0.35, "mean_absolute_difference_as_percent_of_the_mean_size": 36.5, "mean_absolute_difference_in_changes_between_members_as_percent_of_their_mean_size": 7.4}}}, {"quantity": "the energy of the whole removal from this site by that reagent, in eV", "methods_and_checks": ["A model of a step in thermal atomic layer etching. Materials and reagents are varied systematically, so this pair needn't be a known or workable etch. Each value is the energy of its equation's right side less the left, so a large positive one is a very unfavourable step. What isn't in square brackets is a gas. Each gas is the one written molecule, though some would condense or form dimers, as those of Al and Ga do strongly. Plane-wave PAW DFT, with no zero-point terms. Learned potentials proposed the structures, r²SCAN+rVV10 converged them, and any other method is a single point on those. RPBE has no dispersion term, so can put a state that dispersion binds, as it does a large adsorbed molecule, far too high. This sort missed our check against the temperatures at which chlorosilanes and TiCl₄ begin to etch fluoride powders, which tests only an order. Over 17 cases, the energy of an atom's whole removal from one flat face in r²SCAN+rVV10 put 28 of 38 like pairs (74%) in the measured order, where the mark was 75% and chance gives 50%. Those cases rest on seven slabs, and no other ligand or sort of surface was tested. With two or more ligands on the atom, one search alone can miss a far lower form. "], "members": [{"member": "CaF₂", "note": "[surface] + 2 SiBr₄ → [vacancy] + CaBr₂ + 2 SiFBr₃.", "r²SCAN+rVV10": 4.79, "HSE06-D3(BJ)": 4.82, "rev-vdW-DF2": 4.54, "RPBE": 3.32, "ωB97M-V": 4.84}, {"member": "CdF₂", "note": "[surface] + 2 SiBr₄ → [vacancy] + CdBr₂ + 2 SiFBr₃.", "r²SCAN+rVV10": 1.53, "HSE06-D3(BJ)": 1.03, "rev-vdW-DF2": 0.8, "RPBE": -0.5, "ωB97M-V": 1.42}, {"member": "PbF₂", "note": "[surface] + 2 SiBr₄ → [vacancy] + PbBr₂ + 2 SiFBr₃. With a first anionic ligand this site rebuilds locally, which in three cases gained only 0.1 to 0.2 eV in r²SCAN+rVV10. The other methods probably differ mostly over that, and not over the exchange. The vacancy rebuilds likewise. The whole face can rebuild to a lower form. Its own record lists a doubt.", "r²SCAN+rVV10": 0.52, "HSE06-D3(BJ)": 0.95, "rev-vdW-DF2": 1.21, "RPBE": 0.89, "ωB97M-V": 0.62}, {"member": "SrF₂", "note": "[surface] + 2 SiBr₄ → [vacancy] + SrBr₂ + 2 SiFBr₃.", "r²SCAN+rVV10": 4.88, "HSE06-D3(BJ)": 4.88, "rev-vdW-DF2": 4.69, "RPBE": 3.5, "ωB97M-V": 4.92}], "agreement": {"margin": 0.03, "all methods but RPBE": {"on_each_member's_sign": {"agree": 4, "disagree": 0}, "on_each_pair's_order": {"agree": 5, "disagree": 1}}, "all methods": {"on_each_member's_sign": {"agree": 3, "disagree": 1}, "on_each_pair's_order": {"agree": 5, "disagree": 1}}, "HSE06-D3(BJ) against r²SCAN+rVV10": {"on_each_member's_sign": {"agree": 4, "disagree": 0}, "on_each_pair's_order": {"agree": 6, "disagree": 0}, "mean_difference": -0.01, "mean_absolute_difference_as_percent_of_the_mean_size": 8.2, "mean_absolute_difference_in_changes_between_members_as_percent_of_their_mean_size": 17.3}, "rev-vdW-DF2 against r²SCAN+rVV10": {"on_each_member's_sign": {"agree": 4, "disagree": 0}, "on_each_pair's_order": {"agree": 5, "disagree": 1}, "mean_difference": -0.12, "mean_absolute_difference_as_percent_of_the_mean_size": 15.9, "mean_absolute_difference_in_changes_between_members_as_percent_of_their_mean_size": 26.4}, "ωB97M-V against r²SCAN+rVV10": {"on_each_member's_sign": {"agree": 4, "disagree": 0}, "on_each_pair's_order": {"agree": 6, "disagree": 0}, "mean_difference": 0.02, "mean_absolute_difference_as_percent_of_the_mean_size": 2.6, "mean_absolute_difference_in_changes_between_members_as_percent_of_their_mean_size": 3.9}, "RPBE against r²SCAN+rVV10": {"on_each_member's_sign": {"agree": 3, "disagree": 1}, "on_each_pair's_order": {"agree": 5, "disagree": 1}, "mean_difference": -1.13, "mean_absolute_difference_as_percent_of_the_mean_size": 44.8, "mean_absolute_difference_in_changes_between_members_as_percent_of_their_mean_size": 44.6}}}]}